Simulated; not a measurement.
{"formula": "SrIn6Sn4", "space_group": "P-6m2", "property": "electric field gradients and quadrupole couplings", "method": {"name": "r²SCAN", "program": "dft", "known_error": "In our tests on 74 crystals, 83 quadrupole couplings of various elements lay typically 10% from the measured ones, and within 25% four times in five, though small ones can be far off."}, "notes": ["The gradients are for atoms at rest. Vzz is the tensor's principal value of largest size. A coupling is the size of eQVzz/h, for the isotope's tabulated quadrupole moment Q (Stone, IAEA, INDC(NDS)-0833, 2021). A site's number counts its element's sites in the structure's order.", "Spin–orbit coupling is left out, which can move the gradients at and beside In and Sn. In our tests it moved some heavy elements' by next to nothing, and Bi's in Bi₂Se₃ by over half.", "The remaining notes are on the crystal's structure and ground state.", "r²SCAN puts grey tin, the reference for Sn, about 0.1 eV per atom too far below white tin, the metal (against the real difference in Mehl et al., arXiv:2010.07168). So a metal's formation energy can be about 0.1 eV too high for each Sn atom, as our fit to measured intermetallics also finds, with a wide scatter. That changes its energy above the hull only where elemental Sn is a competing phase."], "caution": "Some of these results are doubtful; see the notes after them.", "structure": {"cell": {"a": 9.289, "c": 4.288}, "sites": [["Sr", "1a", 0, 0, 0], ["In", "3j", 0.5388, 0.4612, 0], ["In", "3k", 0.1934, 0.8066, 0.5], ["Sn", "1c", "1/3", "2/3", 0], ["Sn", "3k", 0.8158, 0.1842, 0.5]], "relaxed_in": "r²SCAN", "starting_structure": "a calculated one from the Alexandria database"}, "values": {"sites": {"Sr": {"Vzz_1e21_V_per_m2": -1.46, "asymmetry": 0.0, "isotope": "87Sr", "quadrupole_coupling_size_MHz": 10.8, "highest_NQR_line_MHz": 1.8}, "In1": {"Vzz_1e21_V_per_m2": 7.82, "asymmetry": 0.25, "Vzz_axis": "at right angles to c (towards a neighbouring Sn)", "isotope": "115In", "quadrupole_coupling_size_MHz": 146, "highest_NQR_line_MHz": 24.2}, "In2": {"Vzz_1e21_V_per_m2": -4.96, "asymmetry": 0.89, "Vzz_axis": "at right angles to c", "isotope": "115In", "quadrupole_coupling_size_MHz": 92.6, "highest_NQR_line_MHz": 14.4}, "Sn1": {"Vzz_1e21_V_per_m2": null}, "Sn2": {"Vzz_1e21_V_per_m2": -7.93, "asymmetry": 0.21}}}, "ground_state": {"method": "r²SCAN", "program": "dft", "energy_above_hull_meV_per_atom": 122, "magnetic_order": "none"}, "notes_on_the_results": {"notes": ["In 10²¹ V/m², Vzz comes out as −2.69 (asymmetry 0.00) at Sn1. That isn't given as a value, since it changes much with the k-points.", "At In2, a coarser mesh of k-points changes the gradient by 7%.", "By Löwdin's projections, In1's p orbital along the axis of Vzz holds 0.50 electrons, and the two across it 0.58 each on average; In2's p orbital along the axis of Vzz holds 0.64 electrons, and the two across it 0.55 each on average. These counts move charge from anions to cations, so they compare only between sites with like neighbours, and to about 0.03 electron. In our tests an imbalance of under 0.2 electron followed the gradient poorly.", "At Sr and Sn2, a coarser mesh of k-points may change the gradient by up to a quarter, or by 0.04 × 10²¹ V/m² where it is small.", "Where the asymmetry is near 1, Vzz's sign and axis say little."]}, "run_times": {"this_property": ["r²SCAN single point with electric field gradients (11 atoms, 735 k-points): 22 s on 16 vCPUs (Intel Xeon).", "r²SCAN single point with electric field gradients (11 atoms, 324 k-points): 59 s on 4 vCPUs (Intel Xeon).", "r²SCAN single point (11 atoms, 324 k-points): 75 s on 4 vCPUs (Intel Xeon).", "Together these used 15 vCPU-minutes."]}}